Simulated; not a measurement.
{"formula": "KYSe2", "space_group": "R-3m", "property": "relaxed structure and formation energy", "method": {"name": "r²SCAN+rVV10", "program": "dft"}, "notes": ["A learned potential took the relaxation's first steps, and DFT finished it. No distortion of lower symmetry was looked for, except any that an order of spins or orbitals brings, so the crystal may be unstable against one.", "The hull is built from a list of measured and predicted phases of these elements, in the same method. Most of those were relaxed by a learned potential and then loosely by DFT, which in a few left the potential's cell as it was.", "In our tests the cohesive energies of 22 transition metals missed by 0.4 eV per atom on average, and a compound carries its elements' errors in proportion.", "The formation energy is relative to bcc K, hcp Y (ferromagnetic in r²SCAN+rVV10, unlike the real metal; the moments lower that metal by about 40 meV per Y atom) and trigonal Se.", "Our list of phases has no other structure of this formula, so none was compared.", "The gap in r²SCAN+rVV10 is typically 20 to 30% too narrow, by our tests."], "values": {"formation_energy_eV_per_atom": -2.06, "energy_above_hull_meV_per_atom": 0, "cohesive_energy_eV_per_atom": 4.73, "band_gap_eV": 2.28, "gap_is_direct": false, "least_direct_gap_eV": 3.1, "density_g_per_cm3": 4.16, "volume_Å3_per_atom": 28.54, "magnetic_order": "none", "dimensions_of_bonding": 3, "is_polar": false, "nearest_neighbours_Å": {"Y–Se": 2.88, "K–Se": 3.27}, "neighbours": {"K": "6 Se at 3.27 Å [KSe₆ octahedron, angles 79 to 101°]", "Y": "6 Se at 2.88 Å [YSe₆ octahedron, angles 87 to 93°]", "Se": "3 Y at 2.88 Å and 3 K at 3.27 Å"}, "lowest_mixture_of_other_formulas": [{"formula": "Y2Se3", "space_group": "Fddd", "share_of_atoms": 0.625, "formation_energy_eV_per_atom": -2.192, "structure_is_from": "the Materials Project"}, {"formula": "K2Se", "space_group": "Fm-3m", "share_of_atoms": 0.375, "formation_energy_eV_per_atom": -1.292, "structure_is_from": "the Materials Project"}], "energy_above_that_mixture_meV_per_atom": -205}, "structure": {"cell": {"a": 4.178, "c": 22.655}, "sites": [["K", "3a", 0, 0, 0], ["Y", "3b", 0, 0, 0.5], ["Se", "6c", 0, 0, 0.236]], "relaxed_in": "r²SCAN+rVV10", "before_relaxation": {"source": "a calculated one, made by putting other elements into a structure from the Materials Project or the Crystallography Open Database and relaxing it with the learned potential PET-OMat", "space_group": "R-3m", "cell": {"a": 4.214, "c": 23.053}, "sites": [["K", "3a", 0, 0, 0], ["Y", "3b", 0, 0, 0.5], ["Se", "6c", 0, 0, 0.2349]]}}, "notes_on_the_results": {"notes": ["Through its 6 Se, Y shares edges with 6 Y. That count leaves out K.", "The relaxed crystal is itself among the listed phases, one built by analogy with a form of KSmSe₂.", "No moments survive from a start with parallel spins.", "The band gap is indirect, from Γ to the zone-boundary point k = (0, 0.5, 1). The least direct gap lies at the zone-boundary point k = (0, 0.5, 1). Here k is in the reciprocal axes of the conventional cell."], "on_the_method": {"known_error": "On compounds with a large volume per atom in our tests, it missed measured formation enthalpies by 0.06 eV per atom and volumes by 1.7% on average. Its competing phases and elements may have used any of our builds. Put on one zero, their energies agreed within 0.13 meV per atom in nine of ten, but about one magnetic run in fifty ended in another state."}}, "run_times": {"relaxation_and_ground_state": ["The learned potential PET-MAD, first guess at the structure, which DFT may not use (4 atoms): 11 s on 4 vCPUs (AMD EPYC).", "r²SCAN+rVV10 single point, 2 runs (4 atoms): 8 s (392 k-points) and 10 s (100 k-points, spin-polarised) on 4 vCPUs (Intel Xeon).", "r²SCAN+rVV10 relaxation (4 atoms, 100 k-points, 5 steps): 8 s on 4 vCPUs (Intel Xeon).", "r²SCAN+rVV10 single point with band energies, 2 runs (4 atoms, 100 k-points): 4 s (bands at 8 k-points) and 7 s (bands at 68 k-points) on 4 vCPUs (Intel Xeon).", "Together these used 3.2 vCPU-minutes."]}}